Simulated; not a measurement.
{"series": "CH₃OH splitting across the bonds of hydrogenated amorphous silicon nitride (SiN:H) with 20% H", "what_changes": "the bond", "about": "These values are gathered from the members' own records, and the series may have further members that aren't given here. A pair of members is compared in the methods that have both. The methods disagree on it if two put it in opposite orders, each by more than any stated margin, and it's otherwise too close to tell if one is within that margin. Signs are counted likewise. A percentage is null where the mean size is within the margin. Agreement between methods doesn't show that they're right.", "quantities": [{"quantity": "the lowest energy of reaction, in eV", "methods_and_checks": ["Plane-wave PAW DFT in VASP 6.6.1, at Γ, in periodic amorphous cells with no surface, which a learned potential quenched or annealed and DFT relaxed. The learned potential PET-MAD searched the bonds, and r²SCAN+rVV10 repeated a few. The other methods are single points at its structures. A molecule H–Y splits across a bond M–X, to give M–Y and X–H. It reacts, with no second one to help it, and energies have no zero-point term. A top is a path's highest saddle, and its barrier counts from the lowest minimum found before it, inside the film. A lowest value is among the few bonds that DFT repeated, and a typical one is a mean over about three near the potential's median. Energies over the free gas include the strain of making room in a cell of fixed volume, which a surface would spare, and which can outweigh the bonds' own energies in a dense film or for a large molecule. At a metal, Y usually ends among several cations, of which M is only one and needn't be the nearest, so a film's different bonds can give much the same products. In a silicate X may have no second Si, so that the reaction there cuts no bridge between two Si. These reactions missed our thin check against measurements: the lowest energies of reaction were about 1.1 eV (530%) too low, the measured ones lay between our lowest and typical ones, and one of three orders was wrong. In small molecules all four functionals put such tops about 0.2 eV (15%) under CCSD(T)'s, so their agreement doesn't bound the error. A typical value is also unsure by about 0.2 eV (11 to 27%), from the choice of bonds. In films with a metal, a harder search moved values by up to 0.4 eV (about half their size), and a large molecule's typical ones by far more."], "agreement": {"margin": 0.1, "all methods": {"on_each_pair's_order": {"agree": 0, "disagree": 0, "too_close_to_tell": 1}}, "r²SCAN against r²SCAN+rVV10": {"on_each_pair's_order": {"agree": 1, "disagree": 0}, "mean_difference": 0.385, "mean_absolute_difference_as_percent_of_the_mean_size": 26.7}, "rev-vdW-DF2 against r²SCAN+rVV10": {"on_each_pair's_order": {"agree": 1, "disagree": 0}, "mean_difference": 0.205, "mean_absolute_difference_as_percent_of_the_mean_size": 14.2}, "PBE0-D3(BJ) against r²SCAN+rVV10": {"on_each_pair's_order": {"agree": 0, "disagree": 0, "too_close_to_tell": 1}, "mean_difference": 0.02, "mean_absolute_difference_as_percent_of_the_mean_size": 7.6}}}, {"quantity": "a typical top over the free gas, in eV", "methods_and_checks": ["Plane-wave PAW DFT in VASP 6.6.1, at Γ, in periodic amorphous cells with no surface, which a learned potential quenched or annealed and DFT relaxed. The learned potential PET-MAD searched the bonds, and r²SCAN+rVV10 repeated a few. The other methods are single points at its structures. A molecule H–Y splits across a bond M–X, to give M–Y and X–H. It reacts, with no second one to help it, and energies have no zero-point term. A top is a path's highest saddle, and its barrier counts from the lowest minimum found before it, inside the film. A lowest value is among the few bonds that DFT repeated, and a typical one is a mean over about three near the potential's median. Energies over the free gas include the strain of making room in a cell of fixed volume, which a surface would spare, and which can outweigh the bonds' own energies in a dense film or for a large molecule. At a metal, Y usually ends among several cations, of which M is only one and needn't be the nearest, so a film's different bonds can give much the same products. In a silicate X may have no second Si, so that the reaction there cuts no bridge between two Si. These reactions missed our thin check against measurements: the lowest energies of reaction were about 1.1 eV (530%) too low, the measured ones lay between our lowest and typical ones, and one of three orders was wrong. In small molecules all four functionals put such tops about 0.2 eV (15%) under CCSD(T)'s, so their agreement doesn't bound the error. A typical value is also unsure by about 0.2 eV (11 to 27%), from the choice of bonds. In films with a metal, a harder search moved values by up to 0.4 eV (about half their size), and a large molecule's typical ones by far more."], "agreement": {"margin": 0.1, "all methods": {"on_each_pair's_order": {"agree": 1, "disagree": 0}}, "r²SCAN against r²SCAN+rVV10": {"on_each_pair's_order": {"agree": 1, "disagree": 0}, "mean_difference": 0.47, "mean_absolute_difference_as_percent_of_the_mean_size": 20.1}, "rev-vdW-DF2 against r²SCAN+rVV10": {"on_each_pair's_order": {"agree": 1, "disagree": 0}, "mean_difference": 0.09, "mean_absolute_difference_as_percent_of_the_mean_size": 3.9}, "PBE0-D3(BJ) against r²SCAN+rVV10": {"on_each_pair's_order": {"agree": 1, "disagree": 0}, "mean_difference": -0.055, "mean_absolute_difference_as_percent_of_the_mean_size": 2.8}}}, {"quantity": "a typical barrier, in eV"}, {"quantity": "a typical energy of reaction, in eV", "methods_and_checks": ["Plane-wave PAW DFT in VASP 6.6.1, at Γ, in periodic amorphous cells with no surface, which a learned potential quenched or annealed and DFT relaxed. The learned potential PET-MAD searched the bonds, and r²SCAN+rVV10 repeated a few. The other methods are single points at its structures. A molecule H–Y splits across a bond M–X, to give M–Y and X–H. It reacts, with no second one to help it, and energies have no zero-point term. A top is a path's highest saddle, and its barrier counts from the lowest minimum found before it, inside the film. A lowest value is among the few bonds that DFT repeated, and a typical one is a mean over about three near the potential's median. Energies over the free gas include the strain of making room in a cell of fixed volume, which a surface would spare, and which can outweigh the bonds' own energies in a dense film or for a large molecule. At a metal, Y usually ends among several cations, of which M is only one and needn't be the nearest, so a film's different bonds can give much the same products. In a silicate X may have no second Si, so that the reaction there cuts no bridge between two Si. These reactions missed our thin check against measurements: the lowest energies of reaction were about 1.1 eV (530%) too low, the measured ones lay between our lowest and typical ones, and one of three orders was wrong. In small molecules all four functionals put such tops about 0.2 eV (15%) under CCSD(T)'s, so their agreement doesn't bound the error. A typical value is also unsure by about 0.2 eV (11 to 27%), from the choice of bonds. In films with a metal, a harder search moved values by up to 0.4 eV (about half their size), and a large molecule's typical ones by far more."], "agreement": {"margin": 0.1, "all methods": {"on_each_pair's_order": {"agree": 1, "disagree": 0}}, "r²SCAN against r²SCAN+rVV10": {"on_each_pair's_order": {"agree": 1, "disagree": 0}, "mean_difference": 0.405, "mean_absolute_difference_as_percent_of_the_mean_size": 30.0}, "rev-vdW-DF2 against r²SCAN+rVV10": {"on_each_pair's_order": {"agree": 1, "disagree": 0}, "mean_difference": 0.17, "mean_absolute_difference_as_percent_of_the_mean_size": 12.6}, "PBE0-D3(BJ) against r²SCAN+rVV10": {"on_each_pair's_order": {"agree": 1, "disagree": 0}, "mean_difference": -0.03, "mean_absolute_difference_as_percent_of_the_mean_size": 7.4}}}]}